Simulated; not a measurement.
{"series": "CH3C(CH3)N* → CH3C(CH2)N* + H*, on the clean faces of conductors", "what_changes": "the face", "about": "These values are gathered from the members' own records, and the series may have further members that aren't given here. A pair of members is compared in the methods that have both. The methods disagree on it if two put it in opposite orders, each by more than any stated margin, and it's otherwise too close to tell if one is within that margin. Signs are counted likewise. A percentage is null where the mean size is within the margin. Agreement between methods doesn't show that they're right.", "quantities": [{"quantity": "the reaction's energy, in eV", "methods_and_checks": ["Plane-wave PAW DFT. rev-vdW-DF2 made the structures and vibrations, from starts that learned potentials proposed, and r²SCAN+rVV10, optB88-vdW and RPBE are single points on those structures. optB88-vdW is close kin to rev-vdW-DF2, so their agreement shows little, and RPBE has no dispersion, so it binds large fragments too weakly. A star marks what is adsorbed. Each fragment is alone in its cell on a clean face, where a film that grows is crowded and rough. Energies are electronic, with no zero-point energy unless they say so. Against 9 binding energies of H, O and small molecules on Ru, Rh and Ir, derived from measurements, the mean absolute error was 0.33 eV (29% of the mean size) in rev-vdW-DF2, 0.49 (43%) in r²SCAN+rVV10, 0.33 (29%) in optB88-vdW and 0.29 (25%) in RPBE. In rev-vdW-DF2, all of them were too strong. RPBE's error is mostly that of NH₃ and two alkanes, which it binds too weakly or not at all. In rev-vdW-DF2, 7 differences between them of over 0.2 eV (0.61 on average) were 25% off, and 100% had the right sign. So rev-vdW-DF2 missed our pass mark (0.2 eV and 25%, with differences under 50% off and 85% right in sign). Trends between faces are barely tested. No measured case had a halogen, a precursor or a large ligand, or was on Mo or a compound."], "members": [{"member": "Al₃Ta(110)", "rev-vdW-DF2": 0.64, "r²SCAN+rVV10": 0.69, "optB88-vdW": 0.6, "RPBE": 1.05}, {"member": "Co(0001)", "rev-vdW-DF2": -0.07, "r²SCAN+rVV10": -0.24, "optB88-vdW": 0.08, "RPBE": 0.24}, {"member": "CoSi(100)", "note": "CH3C(CH2)N* has a moment, but r²SCAN+rVV10 would make the whole slab a magnet. So that method ran without spin, and its energy includes rev-vdW-DF2's change with spin, of -0.01 eV.", "rev-vdW-DF2": 0.58, "r²SCAN+rVV10": 0.53, "optB88-vdW": 0.62, "RPBE": 0.8}, {"member": "CoSi₂(111)", "rev-vdW-DF2": -0.02, "r²SCAN+rVV10": -0.17, "optB88-vdW": 0.05, "RPBE": 0.2}, {"member": "Mo(110)", "rev-vdW-DF2": -0.66, "r²SCAN+rVV10": -0.76, "optB88-vdW": -0.56, "RPBE": -0.49}, {"member": "Mo(111)", "rev-vdW-DF2": -0.51, "r²SCAN+rVV10": -0.63, "optB88-vdW": -0.44, "RPBE": -0.38}, {"member": "Mo(321)", "rev-vdW-DF2": -0.76, "r²SCAN+rVV10": -0.88, "optB88-vdW": -0.68, "RPBE": -0.5}, {"member": "Mo₃Si(110)", "rev-vdW-DF2": 0.15, "r²SCAN+rVV10": 0.17, "optB88-vdW": 0.29, "RPBE": 0.58}, {"member": "Ni(111)", "rev-vdW-DF2": 0.12, "r²SCAN+rVV10": 0.15, "optB88-vdW": 0.2, "RPBE": 0.39}, {"member": "NiAl(100)", "rev-vdW-DF2": -0.44, "r²SCAN+rVV10": -0.51, "optB88-vdW": -0.49, "RPBE": -0.14}, {"member": "NiAl(110)", "rev-vdW-DF2": 0.33, "r²SCAN+rVV10": 0.25, "optB88-vdW": 0.39, "RPBE": 0.52}, {"member": "NiSi(010)", "rev-vdW-DF2": -0.14, "r²SCAN+rVV10": -0.32, "optB88-vdW": -0.12, "RPBE": 0.2}, {"member": "NiSi(111)", "rev-vdW-DF2": -0.45, "r²SCAN+rVV10": -0.6, "optB88-vdW": -0.46, "RPBE": -0.39}, {"member": "NiSi₂(111)", "rev-vdW-DF2": -0.03, "r²SCAN+rVV10": -0.15, "optB88-vdW": 0.0, "RPBE": 0.35}, {"member": "TaSi₂(10-12)", "note": "CH3C(CH2)N* moves an atom of the slab by 0.9 Å, so it doesn't simply lie on the face as that was cut.", "rev-vdW-DF2": -0.09, "r²SCAN+rVV10": -0.12, "optB88-vdW": -0.02, "RPBE": 0.51}, {"member": "W(110)", "rev-vdW-DF2": -0.7, "r²SCAN+rVV10": -0.9, "optB88-vdW": -0.58, "RPBE": -0.59}, {"member": "hexagonal MoSi₂(10-11)", "rev-vdW-DF2": 0.09, "r²SCAN+rVV10": 0.08, "optB88-vdW": 0.09, "RPBE": 0.34}, {"member": "ε-TaN(10-11)", "rev-vdW-DF2": -1.12, "r²SCAN+rVV10": -1.35, "optB88-vdW": -1.04, "RPBE": -0.67}, {"member": "η₂-CuAl(001)", "rev-vdW-DF2": -0.02, "r²SCAN+rVV10": 0.05, "optB88-vdW": -0.1, "RPBE": 0.28}, {"member": "θ-CuAl₂(001)", "rev-vdW-DF2": 0.19, "r²SCAN+rVV10": 0.13, "optB88-vdW": 0.16, "RPBE": 0.19}, {"member": "θ-CuAl₂(101)", "rev-vdW-DF2": 0.32, "r²SCAN+rVV10": 0.21, "optB88-vdW": 0.34, "RPBE": 0.67}], "agreement": {"margin": 0.05, "all methods but RPBE": {"on_each_member's_sign": {"agree": 16, "disagree": 1, "too_close_to_tell": 4}, "on_each_pair's_order": {"agree": 182, "disagree": 6, "too_close_to_tell": 22}}, "all methods": {"on_each_member's_sign": {"agree": 15, "disagree": 6}, "on_each_pair's_order": {"agree": 167, "disagree": 17, "too_close_to_tell": 26}}, "r²SCAN+rVV10 against rev-vdW-DF2": {"on_each_member's_sign": {"agree": 18, "disagree": 0, "too_close_to_tell": 3}, "on_each_pair's_order": {"agree": 188, "disagree": 0, "too_close_to_tell": 22}, "mean_difference": -0.0848, "mean_absolute_difference_as_percent_of_the_mean_size": 28.5, "mean_absolute_difference_in_changes_between_members_as_percent_of_their_mean_size": 18.7}, "optB88-vdW against rev-vdW-DF2": {"on_each_member's_sign": {"agree": 16, "disagree": 1, "too_close_to_tell": 4}, "on_each_pair's_order": {"agree": 186, "disagree": 1, "too_close_to_tell": 23}, "mean_difference": 0.0438, "mean_absolute_difference_as_percent_of_the_mean_size": 18.0, "mean_absolute_difference_in_changes_between_members_as_percent_of_their_mean_size": 13.9}, "RPBE against rev-vdW-DF2": {"on_each_member's_sign": {"agree": 15, "disagree": 3, "too_close_to_tell": 3}, "on_each_pair's_order": {"agree": 174, "disagree": 12, "too_close_to_tell": 24}, "mean_difference": 0.274, "mean_absolute_difference_as_percent_of_the_mean_size": 77.4, "mean_absolute_difference_in_changes_between_members_as_percent_of_their_mean_size": 30.8}}}, {"quantity": "the barrier, as the rise from the reactants to the highest of them, the top and the products, in eV", "methods_and_checks": ["Plane-wave PAW DFT. rev-vdW-DF2 made the structures and vibrations, from starts that learned potentials proposed, and r²SCAN+rVV10, optB88-vdW and RPBE are single points on those structures. optB88-vdW is close kin to rev-vdW-DF2, so their agreement shows little, and RPBE has no dispersion, so it binds large fragments too weakly. A star marks what is adsorbed. Each fragment is alone in its cell on a clean face, where a film that grows is crowded and rough. Energies are electronic, with no zero-point energy unless they say so. Against 15 barriers of small molecules on Ru, Rh, Ir and NiAl, derived from measurements (three are those of functionals that match molecular beams, one of them RPBE), the mean absolute error was 0.41 eV (46% of the mean size) in rev-vdW-DF2, 0.50 (55%) in r²SCAN+rVV10, 0.35 (39%) in optB88-vdW and 0.16 (18%) in RPBE. On average rev-vdW-DF2 put the 7 from the gas 0.56 eV (77%) too low, the 5 splittings on the surface 0.29 eV (31%) too low and the 3 recombinations 0.28 eV (22%) too high. In rev-vdW-DF2, 29 differences between them of over 0.2 eV (0.87 on average) were 58% off, and 86% had the right sign. So rev-vdW-DF2 missed our pass mark (0.2 eV and 25%, with differences under 50% off and 85% right in sign). RPBE met it. Trends between faces are barely tested. No measured case had a halogen, a precursor or a large ligand, or was on Mo or a silicide."], "members": [{"member": "Al₃Ta(110)", "rev-vdW-DF2": 1.06, "r²SCAN+rVV10": 1.18, "optB88-vdW": 1.05, "RPBE": 1.47}, {"member": "Co(0001)", "rev-vdW-DF2": 0.84, "r²SCAN+rVV10": 1.01, "optB88-vdW": 0.95, "RPBE": 1.1}, {"member": "CoSi(100)", "note": "CH3C(CH2)N* has a moment, but r²SCAN+rVV10 would make the whole slab a magnet. So that method ran without spin, and its energy includes rev-vdW-DF2's change with spin, of -0.01 eV.", "rev-vdW-DF2": 1.0, "r²SCAN+rVV10": 1.07, "optB88-vdW": 1.0, "RPBE": 1.3}, {"member": "CoSi₂(111)", "rev-vdW-DF2": 1.45, "r²SCAN+rVV10": 1.44, "optB88-vdW": 1.54, "RPBE": 1.67}, {"member": "Mo(110)", "rev-vdW-DF2": 0.54, "r²SCAN+rVV10": 0.51, "optB88-vdW": 0.62, "RPBE": 0.67}, {"member": "Mo(111)", "rev-vdW-DF2": 0.44, "r²SCAN+rVV10": 0.47, "optB88-vdW": 0.45, "RPBE": 0.33}, {"member": "Mo(321)", "rev-vdW-DF2": 0.14, "r²SCAN+rVV10": 0.06, "optB88-vdW": 0.26, "RPBE": 0.44}, {"member": "Mo₃Si(110)", "rev-vdW-DF2": 1.0, "r²SCAN+rVV10": 1.09, "optB88-vdW": 1.04, "RPBE": 1.22}, {"member": "Ni(111)", "rev-vdW-DF2": 0.82, "r²SCAN+rVV10": 0.87, "optB88-vdW": 0.93, "RPBE": 1.07}, {"member": "NiAl(100)", "rev-vdW-DF2": 0.91, "r²SCAN+rVV10": 1.0, "optB88-vdW": 0.89, "RPBE": 1.12}, {"member": "NiAl(110)", "rev-vdW-DF2": 1.03, "r²SCAN+rVV10": 1.12, "optB88-vdW": 1.03, "RPBE": 1.04}, {"member": "NiSi(010)", "rev-vdW-DF2": 0.78, "r²SCAN+rVV10": 0.79, "optB88-vdW": 0.79, "RPBE": 0.99}, {"member": "NiSi(111)", "rev-vdW-DF2": 0.92, "r²SCAN+rVV10": 0.98, "optB88-vdW": 0.94, "RPBE": 0.88}, {"member": "NiSi₂(111)", "rev-vdW-DF2": 1.11, "r²SCAN+rVV10": 1.2, "optB88-vdW": 1.14, "RPBE": 1.41}, {"member": "TaSi₂(10-12)", "note": "CH3C(CH2)N* moves an atom of the slab by 0.9 Å, so it doesn't simply lie on the face as that was cut.", "rev-vdW-DF2": 1.14, "r²SCAN+rVV10": 1.24, "optB88-vdW": 1.13, "RPBE": 1.51}, {"member": "W(110)", "rev-vdW-DF2": 0.57, "r²SCAN+rVV10": 0.59, "optB88-vdW": 0.65, "RPBE": 0.64}, {"member": "hexagonal MoSi₂(10-11)", "rev-vdW-DF2": 1.2, "r²SCAN+rVV10": 1.33, "optB88-vdW": 1.2, "RPBE": 1.35}, {"member": "ε-TaN(10-11)", "rev-vdW-DF2": 0.66, "r²SCAN+rVV10": 0.65, "optB88-vdW": 0.74, "RPBE": 0.84}, {"member": "η₂-CuAl(001)", "rev-vdW-DF2": 1.1, "r²SCAN+rVV10": 1.23, "optB88-vdW": 1.05, "RPBE": 1.35}, {"member": "θ-CuAl₂(001)", "rev-vdW-DF2": 0.97, "r²SCAN+rVV10": 1.07, "optB88-vdW": 0.98, "RPBE": 0.93}, {"member": "θ-CuAl₂(101)", "rev-vdW-DF2": 0.95, "r²SCAN+rVV10": 1.1, "optB88-vdW": 0.93, "RPBE": 1.21}], "agreement": {"margin": 0.05, "all methods but RPBE": {"on_each_member's_sign": {"agree": 21, "disagree": 0}, "on_each_pair's_order": {"agree": 171, "disagree": 1, "too_close_to_tell": 38}}, "all methods": {"on_each_member's_sign": {"agree": 21, "disagree": 0}, "on_each_pair's_order": {"agree": 156, "disagree": 16, "too_close_to_tell": 38}}, "r²SCAN+rVV10 against rev-vdW-DF2": {"on_each_member's_sign": {"agree": 21, "disagree": 0}, "on_each_pair's_order": {"agree": 184, "disagree": 0, "too_close_to_tell": 26}, "mean_difference": 0.0652, "mean_absolute_difference_as_percent_of_the_mean_size": 8.7, "mean_absolute_difference_in_changes_between_members_as_percent_of_their_mean_size": 22.7}, "optB88-vdW against rev-vdW-DF2": {"on_each_member's_sign": {"agree": 21, "disagree": 0}, "on_each_pair's_order": {"agree": 173, "disagree": 1, "too_close_to_tell": 36}, "mean_difference": 0.0324, "mean_absolute_difference_as_percent_of_the_mean_size": 4.8, "mean_absolute_difference_in_changes_between_members_as_percent_of_their_mean_size": 17.7}, "RPBE against rev-vdW-DF2": {"on_each_member's_sign": {"agree": 21, "disagree": 0}, "on_each_pair's_order": {"agree": 166, "disagree": 14, "too_close_to_tell": 30}, "mean_difference": 0.186, "mean_absolute_difference_as_percent_of_the_mean_size": 23.0, "mean_absolute_difference_in_changes_between_members_as_percent_of_their_mean_size": 48.1}}}]}